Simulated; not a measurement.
{"formula": "FrEuMnSe3", "space_group": "Cmcm", "property": "band gap", "method": {"name": "HSE06, without phonons or spin–orbit coupling", "program": "our DFT code", "known_error": "In our tests on three rock-salt chalcogenides of divalent europium, HSE06's gap was 1 to 1.5 eV narrower than the measured one, and we have no test on its other compounds."}, "notes": ["The least direct gap is taken within one spin.", "With divalent europium this gap depends on the code: VASP's is usually about 0.3 eV narrower than our DFT code's.", "HSE06 can hold up moments and open a false gap in a compound that is really a metal, as many with one d electron or a mixed valence are.", "HSE06 with spin–orbit coupling isn't set up here for magnets.", "Spin–orbit coupling, which is left out, may change this gap.", "Coordinates of k are in the reciprocal axes of the conventional cell.", "The remaining notes are on the crystal's structure and ground state.", "Nearly all the compounds of Fr from which the hull is built are copies of like elements' compounds, so a missing competing phase is likelier than usual.", "r²SCAN puts Eu's filled 4f levels too high, which narrows the gap of a compound of divalent Eu or closes it, and its volume can be 5% too small.", "Without a U, r²SCAN+rVV10 can turn an insulating sulfide or selenide with moments into a metal, as r²SCAN did GaV₄S₈ in our tests, though most such metals had no gap in HSE06 either.", "r²SCAN+rVV10 can give a metal moments that are too large, or that the real one lacks, and can choose the wrong order."], "caution": "The crystal's structure or ground state is in some doubt; see the notes after the results.", "values": {"band_gap_eV": 0.09, "gap_type": "indirect", "valence_top_at": "Γ", "conduction_bottom_at": "zone-boundary point k = (0.5, 0.5, 0)", "least_direct_gap_eV": 0.45, "least_direct_gap_at": "Γ", "band_gap_with_spin_orbit_eV": null}, "structure": {"cell": {"a": 4.279, "b": 15.911, "c": 11.41}, "sites": [["Fr", "4c", 0, 0.2637, 0.25], ["Eu", "4a", 0, 0, 0], ["Mn", "4c", 0, 0.5437, 0.25], ["Se", "4c", 0, 0.954, 0.25], ["Se", "8f", 0, 0.38, 0.5629]], "relaxed_in": "r²SCAN+rVV10", "starting_structure": "a guess, made by putting other elements into another crystal's structure, with its cell estimated from like compounds, by learned potentials and a fit to DFT's volumes"}, "ground_state": {"method": "r²SCAN+rVV10", "program": "our DFT code", "energy_above_hull_meV_per_atom": 27, "band_gap_eV": 0.0, "band_gap_with_spin_orbit_eV": 0.0, "magnetic_order": "ferromagnetic", "kind_of_order_is_decided_in_this_method": false}, "notes_on_the_results": {"notes": ["Both edges belong to the majority spin.", "The remaining notes are on the crystal's structure and ground state.", "The magnetic order is undecided, since the lowest states are too close to rank with confidence."]}, "run_times": {"this_property": ["Our DFT code, HSE06 single point with band energies, 3 runs (12 atoms, 12 k-points, spin-polarised): from 38 s (bands at 4 k-points) to 67 s (bands at 10 k-points) on 32 vCPUs (Intel Xeon), summing to 2.7 min.", "Our DFT code, PBEsol+U single point, 2 runs (12 atoms, 10 k-points, spin-polarised): 32 to 37 s each on 4 vCPUs (Intel Xeon).", "Our DFT code, PBEsol+U search for the lowest filling of the orbitals (12 atoms, 10 k-points, spin-polarised, light settings): 7.2 min on 4 vCPUs (Intel Xeon).", "Together these used 2.0 vCPU-hours."]}}